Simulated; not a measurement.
{"formula": "Ag2MgGeS4", "space_group": "I-4", "property": "point defect", "of": {"defect": "N on S's site"}, "method": {"name": "DD-RSH-CAM supercell at one k-point, with the atoms held where r²SCAN left them after a search in PBEsol, and corrected for its size", "program": "VASP 6.6.1, with our DFT code for the band gap and the permittivities, and pydefect 0.10.1 for the correction", "known_error": "Four deep acceptors' levels were 0.4 to 1.2 eV deeper than measured."}, "notes": ["Charges from +3 to −1 were calculated, in a supercell of 48 atoms whose images lie 10.6 Å apart. There, at one mean-value k-point, away from Γ, VASP relaxed 16 defect structures with PBEsol, and then, with r²SCAN, the best at each charge that the defect held. A relaxation stops, often at its first step in the second functional, once it is predicted to gain under 4 meV more in the first or 8 meV in the second, and that gain is counted. One that runs out of steps may have up to 50 meV left. The size correction (after Kumagai and Oba) uses a static permittivity of 7.9 to 8.3 by axis.", "Only the nearest neighbours are listed, so longer bonds may be left out.", "The remaining notes are on the crystal's structure and ground state.", "r²SCAN puts Cu's and Ag's filled d levels too high, so such a compound's gap is typically 0.6 to 1.1 eV too narrow, and can close."], "caution": "Some of these results are doubtful; see the notes after them.", "structure": {"cell": {"a": 5.754, "c": 10.812}, "sites": [["Ag", "2a", 0, 0, 0], ["Ag", "2c", 0, 0.5, 0.25], ["Mg", "2b", 0, 0, 0.5], ["Ge", "2d", 0, 0.5, 0.75], ["S", "8g", 0.217, 0.2689, 0.6314]], "relaxed_in": "r²SCAN", "starting_structure": "a calculated one, made by putting other elements into a structure from the Materials Project or the Crystallography Open Database and relaxing it with the learned potential PET-OMat"}, "values": {"host_band_gap_eV": 3.08, "stable_charges": null, "transition_levels": [{"charges": "+2/0", "above_valence_band_eV": null, "below_conduction_band_eV": null}, {"charges": "0/-1", "above_valence_band_eV": 1.23, "below_conduction_band_eV": 1.85}]}, "ground_state": {"method": "r²SCAN", "program": "our DFT code", "energy_above_hull_meV_per_atom": 3, "magnetic_order": "none"}, "notes_on_the_results": {"notes": ["VASP then ran DD-RSH-CAM on five of the defect's structures and on the perfect cell, with the atoms held. Those are the states that were stable in r²SCAN or might become so, and the hybrid hasn't tested any other charge. The valence-band top is the perfect cell's highest level, moved by r²SCAN's step from its k-point to the true top, and the gap of 3.1 eV is DD-RSH-CAM's by our DFT code. DD-RSH-CAM's share of exact exchange falls from 100% at short range to 18% at long range, which is the inverse of the crystal's electronic permittivity, and is half way between at 0.4 Å.", "At a charge of +1 it was run only without spin, between two states that have spin. So a lower state there may have been missed, and the level that skips it isn't settled.", "As the Fermi level rises through the gap, the defect's charge seems to go from +2 to 0, then −1. (+2/0) isn't settled, and came out 0.46 eV above the valence-band top and 2.62 eV below the conduction-band bottom. It takes more than one electron at once (negative U), and there the charge +1 lies 0.18 eV higher. (0/−1) lies 1.23 eV above the valence-band top and 1.85 eV below the conduction-band bottom.", "Counting from the valence-band top, the study from r²SCAN's energies, in HSE06's gap of 2.4 eV, has (0/−1) at 0.91 eV. That puts (0/−1) 1.51 eV below HSE06's conduction-band bottom.", "At a charge of −1, it has 1 Ge at 1.79 Å, 1 Mg at 1.99 Å and 2 Ag at 2.22 to 2.27 Å, where S had 1 Ge at 2.23 Å, 1 Mg at 2.44 Å and 2 Ag at 2.54 to 2.59 Å, and lies 0.3 Å off the site. At a charge of 0, with one unpaired electron and 62% of the atoms' spin on one N, it has 1 Ge at 1.85 Å, 1 Mg at 2.06 Å and 2 Ag at 2.19 to 2.24 Å, where S had 1 Ge at 2.23 Å, 1 Mg at 2.44 Å and 2 Ag at 2.54 to 2.59 Å, and lies 0.3 Å off the site. At a charge of +2, with one unpaired electron and 81% of the atoms' spin on one N and one S, it has 1 S at 1.70 Å, 1 Ge at 1.89 Å and 1 Mg at 2.10 Å, where S had 1 Ge at 2.23 Å, 1 Mg at 2.44 Å and 2 Ag at 2.54 to 2.59 Å (of which 2 Ag are now 3.72 to 4.36 Å away), and lies 1.3 Å off the site, and one S atom has moved 0.9 Å towards the defect's site.", "At a charge of +2, DD-RSH-CAM leaves a force of 0.9 eV/Å, net of any in the perfect cell, on an atom, so that state might gain up to some tenths of an eV by relaxing."]}, "run_times": {"this_property": ["Our DFT code, r²SCAN DFPT permittivity and Born charges with their ground state (8 atoms, 75 k-points, further k-points of its own for the field's response): 20 s on 16 vCPUs (AMD EPYC).", "Our DFT code, RPA@r²SCAN dielectric matrix at one q-point with its ground state (8 atoms, 4 k-points, 747 empty bands, 150 eV screening cutoff): 18 s on 16 vCPUs (AMD EPYC).", "Our DFT code, DD-RSH-CAM single point (8 atoms, 4×4×4 k-mesh): 33 s on 16 vCPUs (AMD EPYC).", "Our DFT code, DD-RSH-CAM's screened stand-in single point with band energies (8 atoms, 4×4×4 k-mesh, bands at 1 k-point): 40 s on 16 vCPUs (AMD EPYC).", "Our DFT code, r²SCAN single point (8 atoms, 4×4×4 k-mesh): 7 s on 4 vCPUs (AMD EPYC).", "Our DFT code, HSE06 single point with band energies (8 atoms, 4×4×4 k-mesh, bands at 1 k-point): 36 s on 16 vCPUs (AMD EPYC).", "Our DFT code, r²SCAN single point with band energies (8 atoms, 5×5×5 k-mesh, bands at 4 k-points): 7 s on 4 vCPUs (AMD EPYC).", "Our DFT code, r²SCAN DFPT Γ-point phonons, permittivity and Born charges with their ground state (8 atoms, 75 k-points, further k-points of its own for the field's response): 33 s on 16 vCPUs (AMD EPYC).", "pydefect, finite-size charge corrections, 26 runs: 2 to 5 s each on 4 vCPUs, summing to 62 s.", "Its runs, timed or not, include those on the perfect crystal, and the semilocal search for the defect's structures."]}}